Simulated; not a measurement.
{"series": "Ions by the loss of H from GaHL (L neutral), in the gas", "what_changes": "the ligand L", "about": "These values are gathered from the members' own records, and the series may have further members that aren't given here. A pair of members is compared in the methods that have both. The methods disagree on it if two put it in opposite orders, each by more than any stated margin, and it's otherwise too close to tell if one is within that margin. Signs are counted likewise. A percentage is null where the mean size is within the margin. Agreement between methods doesn't show that they're right.", "quantities": [{"quantity": "the threshold at 0 K of dissociative attachment, with the electron on what is lost, in eV"}, {"quantity": "the threshold at 0 K of dissociative ionisation, in eV", "methods_and_checks": ["A threshold is the least energy that an electron has to bring for the parts at rest, with no barrier or resonance calculated, and a negative one means that the step gives out energy. Single points in PySCF, in a triple-zeta basis with diffuse functions (quadruple zeta for CCSD(T)), on ωB97X-D3(BJ) structures, with a shared spin–orbit shift and, unless the value is vertical, zero-point energy. A member may never have been made. Each ion has the lowest form that any start reached. Other isomers weren't searched for, and may lie lower. The check that follows covers only the members that are marked as within it. On 16 measured thresholds of dissociative ionisation (of halomethanes, three hydrides and three carbonyls), ωB97M-V is off by a mean of 0.25 eV (2.1%), which passes the limit of 3% that was set beforehand, as do its trends."], "members": [{"member": "e⁻ + GaH(PH3) → Ga(PH3)⁺ + H + 2 e⁻ (L = PH3, phosphine)", "ωB97M-V": 8.14, "PBE0-D3(BJ)": 8.08, "r²SCAN-D4": 8.26, "B2GP-PLYP-D3(BJ)": 8.01, "CCSD(T)": 8.17}, {"member": "e⁻ + GaH(AsH3) → Ga(AsH3)⁺ + H + 2 e⁻ (L = AsH3, arsine)", "ωB97M-V": 8.19, "PBE0-D3(BJ)": 8.13, "r²SCAN-D4": 8.3, "B2GP-PLYP-D3(BJ)": 8.07, "CCSD(T)": 8.23}, {"member": "e⁻ + GaH(NH3) → Ga(NH3)⁺ + H + 2 e⁻ (L = NH3, ammine)", "ωB97M-V": 7.77, "PBE0-D3(BJ)": 7.73, "r²SCAN-D4": 7.88, "B2GP-PLYP-D3(BJ)": 7.69, "CCSD(T)": 7.82}, {"member": "e⁻ + GaH(NMe3) → Ga(NMe3)⁺ + H + 2 e⁻ (L = NMe3, trimethylamine)", "ωB97M-V": 7.59, "PBE0-D3(BJ)": 7.5, "r²SCAN-D4": 7.67, "B2GP-PLYP-D3(BJ)": 7.45, "CCSD(T)": 7.61}, {"member": "e⁻ + GaH(OH2) → Ga(OH2)⁺ + H + 2 e⁻ (L = OH2, aqua)", "ωB97M-V": 7.94, "PBE0-D3(BJ)": 7.91, "r²SCAN-D4": 8.08, "B2GP-PLYP-D3(BJ)": 7.86, "CCSD(T)": 8.0}], "agreement": {"margin": 0.05, "all methods": {"on_each_member's_sign": {"agree": 5, "disagree": 0}, "on_each_pair's_order": {"agree": 9, "disagree": 0, "too_close_to_tell": 1}}, "PBE0-D3(BJ) against ωB97M-V": {"on_each_member's_sign": {"agree": 5, "disagree": 0}, "on_each_pair's_order": {"agree": 9, "disagree": 0, "too_close_to_tell": 1}, "mean_difference": -0.056, "mean_absolute_difference_as_percent_of_the_mean_size": 0.7, "mean_absolute_difference_in_changes_between_members_as_percent_of_their_mean_size": 8.9}, "r²SCAN-D4 against ωB97M-V": {"on_each_member's_sign": {"agree": 5, "disagree": 0}, "on_each_pair's_order": {"agree": 9, "disagree": 0, "too_close_to_tell": 1}, "mean_difference": 0.112, "mean_absolute_difference_as_percent_of_the_mean_size": 1.4, "mean_absolute_difference_in_changes_between_members_as_percent_of_their_mean_size": 8.3}, "B2GP-PLYP-D3(BJ) against ωB97M-V": {"on_each_member's_sign": {"agree": 5, "disagree": 0}, "on_each_pair's_order": {"agree": 9, "disagree": 0, "too_close_to_tell": 1}, "mean_difference": -0.11, "mean_absolute_difference_as_percent_of_the_mean_size": 1.4, "mean_absolute_difference_in_changes_between_members_as_percent_of_their_mean_size": 10.8}, "CCSD(T) against ωB97M-V": {"on_each_member's_sign": {"agree": 5, "disagree": 0}, "on_each_pair's_order": {"agree": 9, "disagree": 0, "too_close_to_tell": 1}, "mean_difference": 0.04, "mean_absolute_difference_as_percent_of_the_mean_size": 0.5, "mean_absolute_difference_in_changes_between_members_as_percent_of_their_mean_size": 6.4}}}, {"quantity": "the threshold at 0 K of dissociative attachment, with the electron on what remains, in eV"}]}